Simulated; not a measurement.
{"formula": "FeCo2Ni9", "space_group": "P4/mmm", "property": "electric field gradients and quadrupole couplings", "method": {"name": "r²SCAN", "program": "our DFT code", "known_error": "In our tests on 74 crystals, none a known magnet or with a U, 83 quadrupole couplings lay typically 10% from the measured ones, but small ones can be far off, and in four salts with nearly degenerate d orbitals Fe's Mössbauer splittings were mostly 1.6 to 3 times too large."}, "notes": ["The gradients are for atoms at rest. Vzz is the tensor's principal value of largest size. A coupling is the size of eQVzz/h, for the isotope's tabulated quadrupole moment Q (Stone, IAEA, INDC(NDS)-0833, 2021). A site's number counts its element's sites in the structure's order.", "The gradient at Ni1, Ni2, Ni3 and Ni4 is less sure than the known error says. In our repeats of gradients over 0.3 × 10²¹ V/m² that passed our other checks, our DFT code's and VASP's sizes differed by over a quarter at 17 of 48 sites of Ni and 12 of 44 of Ir, against 4% of all others.", "The gradients are those of the magnetic state, whose order, uneven filling of the orbitals or slight distortion can give a site a gradient or an asymmetry that the structure's symmetry forbids. Where it makes a site's atoms differ, the largest is given. An NQR line leaves out the hyperfine field of that order, which would split it.", "The remaining notes are on the crystal's structure and ground state.", "r²SCAN puts the magnetic metals Cr, Fe and Co too low in energy beside many of their compounds, so one that has been made can seem unstable, most of all where that element is among its competing phases.", "r²SCAN can give a metal moments that are too large, or that the real one lacks, and can choose the wrong order."], "caution": "Some of these results are doubtful; see the notes after them.", "values": {"sites": {"Fe": {"Vzz_1e21_V_per_m2": -0.56, "asymmetry": 0.0}, "Co": {"Vzz_1e21_V_per_m2": -5.62, "asymmetry": 0.0, "Vzz_axis": "along c", "isotope": "59Co", "quadrupole_coupling_size_MHz": 57.1, "highest_NQR_line_MHz": 12.2}, "Ni1": {"Vzz_1e21_V_per_m2": 1.1, "asymmetry": 0.0, "isotope": "61Ni", "quadrupole_coupling_size_MHz": 4.32, "highest_NQR_line_MHz": 2.16}, "Ni2": {"Vzz_1e21_V_per_m2": -1.24, "asymmetry": 0.72, "isotope": "61Ni", "quadrupole_coupling_size_MHz": 4.84, "highest_NQR_line_MHz": 2.62}, "Ni3": {"Vzz_1e21_V_per_m2": -0.28, "asymmetry": 0.0, "isotope": "61Ni", "quadrupole_coupling_size_MHz": 1.1, "highest_NQR_line_MHz": 0.551}, "Ni4": {"Vzz_1e21_V_per_m2": -0.99, "asymmetry": 0.96, "isotope": "61Ni", "quadrupole_coupling_size_MHz": 3.87, "highest_NQR_line_MHz": 2.21}}}, "structure": {"cell": {"a": 3.478, "c": 10.621}, "sites": [["Fe", "1a", 0, 0, 0], ["Co", "2g", 0, 0, 0.3337], ["Ni", "1c", 0.5, 0.5, 0], ["Ni", "2e", 0, 0.5, 0.5], ["Ni", "2h", 0.5, 0.5, 0.3336], ["Ni", "4i", 0, 0.5, 0.1669]], "relaxed_in": "r²SCAN", "starting_structure": "a calculated one from the Alexandria database"}, "ground_state": {"method": "r²SCAN", "program": "our DFT code", "energy_above_hull_meV_per_atom": 23, "magnetic_order": "ferromagnetic"}, "notes_on_the_results": {"notes": ["By Löwdin's projections, Co's d orbitals hold 7.69 electrons, and dxy + dx²−y² − (dxz + dyz)/2 − dz² is −0.20, with z along the axis of Vzz. These counts move charge from anions to cations, so they compare only between sites with like neighbours, and to about 0.03 electron. A positive imbalance makes Vzz more positive, but uneven p orbitals, which aren't counted, often outweigh it.", "At Fe, Ni1, Ni2, Ni3 and Ni4, a coarser mesh of k-points may change the gradient by up to a quarter, or by 0.04 × 10²¹ V/m² where it is small.", "Where the asymmetry is near 1, Vzz's sign and axis say little."]}, "run_times": {"this_property": ["Our DFT code, r²SCAN single point with electric field gradients, 2 runs (12 atoms, spin-polarised): 29 s (726 k-points) and 2.3 min (1,352 k-points) on 16 vCPUs.", "Our DFT code, r²SCAN single point (12 atoms, 726 k-points, spin-polarised): 96 s on 16 vCPUs (Intel Xeon).", "Together these used 70 vCPU-minutes."]}}